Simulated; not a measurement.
{"material": "amorphous SiO₂/largely crystalline HfO₂ with an oxide layer of 50% Li and 50% P", "family": "dipole layers between amorphous silica and largely crystalline hafnia", "design": {"dopant": "Li", "codopant": "P", "share": 50}, "added_cations_1e14_per_cm2": {"Li": 3.63, "P": 3.63}, "method": "Learned potentials made this structure. NEP89 quenched the two films, and PET-MAD relaxed them, and then, with every mass set to 25 u, melted the middle of the stack at 5000 K, held it at 3200 K for 4.5 ps, cooled it to 1400 K in 9 ps and then to 100 K, and relaxed it. r²SCAN at 500 eV (PAW, Γ point, dipole correction) then relaxed it for up to 12 steps, towards 0.12 eV/Å. Atoms tagged 0 stayed where the potentials put them, and those tagged 2 moved as one body. The undoped stacks' and crystalline oxides' values were calculated beforehand in the DFT code, with the same PAW files. A threshold shift is the vacuum step of a blank, which is the same stack with a layer of HfO₂, less this stack's. In trials with P alone, no chain of bonds joined the silica to the hafnia in 3 of 16 cells. The shift of such a cell is that of two separate faces with the oxide between them, and not of a bonded gate stack.", "check_against_measurements": "This method missed its check: for six elements, differences between mean shifts were 0.32 V off, where 0.25 was allowed and predicting no change gives 0.44. That supports a large change's direction, and not its size. The other quantities are unchecked. No measured shift was compared for Li. No measured shift was compared for P.", "limits": "There is no silicon channel, gate metal or fixed charge, and the layer was put at the interface by hand. The potentials have no explicit long-range electrostatics. PET-MAD's energies favour large dipoles more than r²SCAN's do, so it probably exaggerates differences between layers. The slab's free faces can set its gap. The melt's height is fixed by an assumed volume for each oxide, which the added thickness mostly repeats.", "note": "This is one small glass. Its step scatters from glass to glass by 0.6 to 1.2 V, depending on the layer, so only the mean of many is a prediction. A state's shares are as the DFT code divides it among the atoms, and another division would give other shares.", "zero_of_the_shifts": "The blank only adds HfO₂ to HfO₂, which should shift nothing, yet its vacuum step lies 0.26 ± 0.05 V from that of the stack with no layer, for an unknown cause. So the zero of these shifts is unsure by about that much, and those from the blank were mostly more negative than the measured ones.", "threshold_shift_of_all_cells_V": {"mean": -0.717, "standard_error": 0.1, "cells": 127, "mean_from_the_stack_with_no_layer": -0.445}, "r2SCAN": {"vacuum_step_hafnia_less_silica_eV": -0.367, "slab_gap_eV": 3.843, "highest_filled_state_shares": {"O": 0.96, "Si": 0.0, "Hf": 0.04, "Li": 0.0, "P": 0.0}, "lowest_empty_state_shares": {"O": 0.4, "Si": 0.0, "Hf": 0.6, "Li": 0.0, "P": 0.0}, "threshold_shift_V": -0.517, "largest_force_left_eV_per_angstrom": 0.378, "dopants": {"Li": {"effective_coordination_number": 3.17, "oxygen_bond_angstrom": 2.008, "share_of_its_oxygens_on_Si": 0.08, "share_of_its_oxygens_on_Hf": 0.69}, "P": {"effective_coordination_number": 3.95, "oxygen_bond_angstrom": 1.541, "share_of_its_oxygens_on_Si": 0.0, "share_of_its_oxygens_on_Hf": 0.81}}, "Si_O_Si_bridges": 48, "oxygens_on_one_Si": 0, "O_O_bonds": 0}, "structure_from_the_learned_potentials": {"cell_angstrom": [10.5, 10.5, 29.0], "elements": "O Si O O O O Si O O O Si O O Si O O Si Si Si O O Si O O O Si Si O Si O O O Si O O Si Si O O Si O Si O Si O O O O Si Si O O Si O O Si O O Si O O O O O O O Si O O O Si O O O Hf O O O O O Hf O O Hf O O Hf O O O Hf O O O Hf O O O Hf O Hf O O O O O O O O O O O Hf O O Hf Hf Hf O O Hf O O Hf Hf Hf Hf Hf Hf Hf O O O Hf Hf Hf O O O O O O Hf O Li P P P O O P O O O Li O O O Li O Li O O O", "tags": "01001000101100110111010010110011010010011000100000010010000101110110111111221222111211221221211221211122211212222211212222212122211111112111121211111111111111111111", "positions_angstrom": [[7.891, 5.193, 6.388], [9.335, 1.833, 10.456], [6.822, 0.282, 8.118], [1.609, 0.13, 8.068], [1.869, 1.59, 10.357], [0.536, 1.276, 5.947], [8.693, 3.921, 7.052], [8.406, 7.182, 8.089], [3.516, 9.074, 11.959], [0.491, 7.145, 7.982], [8.794, 4.71, 10.162], [7.813, 1.716, 9.94], [2.058, 3.404, 5.438], [9.74, 7.282, 9.028], [9.67, 6.11, 10.183], [7.07, 8.93, 9.985], [4.563, 2.6, 8.327], [2.38, 8.104, 11.348], [3.241, 5.176, 11.545], [7.275, 5.039, 10.665], [5.439, 8.671, 7.821], [9.964, 9.4, 11.193], [3.94, 5.146, 5.299], [1.858, 6.798, 5.709], [3.013, 5.3, 9.944], [4.308, 0.776, 5.998], [6.018, 6.017, 11.035], [0.921, 8.798, 11.688], [6.03, 9.64, 8.972], [7.02, 7.79, 5.915], [6.042, 9.836, 12.226], [3.962, 1.175, 11.951], [7.302, 1.797, 8.384], [9.834, 8.761, 9.71], [4.41, 7.724, 5.554], [0.564, 7.515, 6.385], [7.098, 8.744, 11.602], [9.622, 7.086, 5.758], [4.414, 2.258, 5.249], [3.159, 2.291, 11.074], [9.824, 0.553, 11.39], [1.221, 1.483, 8.871], [6.127, 2.892, 8.424], [3.434, 6.524, 6.035], [4.84, 5.273, 11.898], [3.928, 3.719, 7.372], [5.436, 10.142, 5.641], [4.317, 1.161, 7.59], [8.194, 6.815, 6.509], [3.628, 3.622, 5.783], [8.135, 2.38, 7.1], [2.502, 6.6, 12.096], [0.884, 2.815, 6.367], [3.536, 6.479, 7.645], [10.136, 1.551, 9.09], [1.424, 10.497, 6.447], [8.848, 4.271, 8.613], [2.868, 0.084, 5.71], [5.616, 8.594, 6.204], [9.447, 3.405, 10.979], [0.703, 9.109, 6.128], [6.612, 7.237, 11.921], [2.775, 3.649, 11.919], [4.846, 10.219, 9.935], [10.112, 3.799, 6.279], [4.074, 2.721, 9.836], [3.664, 6.597, 9.211], [1.507, 2.741, 7.884], [5.226, 6.624, 9.731], [8.656, 8.938, 12.067], [4.592, 10.22, 11.552], [2.779, 7.858, 9.793], [3.331, 6.07, 17.807], [0.15, 2.896, 14.524], [10.111, 0.595, 22.221], [8.364, 9.978, 21.934], [8.899, 4.171, 16.316], [6.612, 9.656, 23.746], [8.362, 7.255, 21.742], [8.359, 2.005, 21.735], [9.532, 7.62, 18.266], [0.871, 8.189, 15.032], [0.421, 0.445, 15.269], [4.86, 8.509, 23.323], [0.547, 6.522, 19.39], [8.427, 1.422, 18.125], [1.36, 8.511, 23.327], [1.36, 4.732, 21.937], [7.178, 3.912, 18.524], [4.86, 9.979, 21.932], [8.36, 3.256, 23.321], [1.891, 5.213, 14.483], [8.361, 4.73, 21.935], [2.8, 3.129, 18.672], [8.465, 10.428, 19.397], [3.112, 1.964, 23.69], [3.115, 7.215, 23.699], [2.048, 0.66, 17.741], [6.611, 5.844, 22.226], [0.264, 3.561, 19.267], [1.423, 1.732, 19.497], [9.778, 6.818, 16.362], [4.858, 4.731, 21.935], [6.607, 7.216, 23.694], [6.61, 1.964, 23.689], [3.099, 5.803, 20.188], [10.262, 0.772, 20.04], [4.857, 7.256, 21.739], [4.87, 0.854, 17.826], [4.858, 2.005, 21.735], [10.107, 1.962, 23.694], [1.36, 9.98, 21.934], [3.11, 0.595, 22.22], [1.357, 7.258, 21.744], [8.273, 9.079, 17.921], [9.148, 3.199, 18.004], [8.362, 8.508, 23.325], [1.793, 4.988, 18.88], [3.109, 9.657, 23.747], [1.357, 2.007, 21.737], [4.859, 3.256, 23.321], [10.112, 9.655, 23.75], [10.108, 7.213, 23.703], [1.32, 8.349, 19.971], [10.11, 5.846, 22.229], [0.016, 4.839, 15.288], [1.359, 3.258, 23.323], [6.612, 0.593, 22.219], [3.109, 5.846, 22.227], [3.563, 2.106, 17.144], [3.296, 8.567, 19.749], [3.016, 0.662, 20.148], [6.604, 0.274, 20.103], [1.757, 9.615, 16.415], [4.538, 6.966, 19.205], [4.779, 10.194, 19.431], [6.61, 4.404, 23.748], [5.661, 8.549, 18.775], [8.429, 5.987, 18.765], [9.845, 8.802, 19.94], [6.253, 5.834, 20.012], [10.11, 4.403, 23.751], [3.197, 5.322, 15.943], [3.108, 4.404, 23.75], [6.233, 4.209, 16.676], [4.17, 8.55, 15.604], [7.005, 5.424, 18.725], [9.922, 7.608, 15.002], [3.501, 8.651, 17.023], [6.091, 5.979, 17.628], [0.764, 1.93, 15.545], [0.241, 2.314, 16.937], [5.621, 8.837, 15.574], [9.912, 6.394, 14.031], [2.091, 7.028, 13.961], [3.217, 9.534, 14.865], [1.318, 4.906, 16.88], [3.841, 7.081, 15.09], [6.628, 8.762, 17.093], [8.895, 8.664, 14.836], [9.373, 10.307, 14.294], [0.87, 8.602, 17.886], [4.405, 3.742, 16.242], [2.305, 2.05, 15.502]]}, "structure_after_r2SCAN": {"cell_angstrom": [10.5, 10.5, 29.0], "elements": "O Si O O O O Si O O O Si O O Si O O Si Si Si O O Si O O O Si Si O Si O O O Si O O Si Si O O Si O Si O Si O O O O Si Si O O Si O O Si O O Si O O O O O O O Si O O O Si O O O Hf O O O O O Hf O O Hf O O Hf O O O Hf O O O Hf O O O Hf O Hf O O O O O O O O O O O Hf O O Hf Hf Hf O O Hf O O Hf Hf Hf Hf Hf Hf Hf O O O Hf Hf Hf O O O O O O Hf O Li P P P O O P O O O Li O O O Li O Li O O O", "tags": "01001000101100110111010010110011010010011000100000010010000101110110111111221222111211221221211221211122211212222211212222212122211111112111121211111111111111111111", "positions_angstrom": [[7.891, 5.193, 6.388], [9.342, 1.799, 10.456], [6.822, 0.282, 8.118], [1.609, 0.13, 8.068], [1.87, 1.564, 10.354], [0.536, 1.276, 5.947], [8.693, 3.921, 7.052], [8.406, 7.182, 8.089], [3.526, 8.982, 12.003], [0.491, 7.145, 7.982], [8.81, 4.689, 10.168], [7.817, 1.713, 9.933], [2.058, 3.404, 5.438], [9.74, 7.282, 9.028], [9.675, 6.096, 10.174], [7.073, 8.933, 9.982], [4.563, 2.6, 8.327], [2.363, 7.998, 11.451], [3.254, 5.094, 11.52], [7.28, 4.995, 10.646], [5.439, 8.671, 7.821], [9.961, 9.352, 11.246], [3.94, 5.146, 5.299], [1.858, 6.798, 5.709], [3.024, 5.218, 9.92], [4.308, 0.776, 5.998], [6.023, 5.967, 11.005], [0.906, 8.706, 11.731], [6.03, 9.64, 8.972], [7.02, 7.79, 5.915], [6.036, 9.782, 12.235], [3.954, 1.091, 11.96], [7.302, 1.797, 8.384], [9.838, 8.738, 9.739], [4.41, 7.724, 5.554], [0.564, 7.515, 6.385], [7.101, 8.7, 11.593], [9.622, 7.086, 5.758], [4.414, 2.258, 5.249], [3.172, 2.218, 11.08], [9.826, 0.498, 11.337], [1.221, 1.483, 8.871], [6.127, 2.892, 8.424], [3.434, 6.524, 6.035], [4.847, 5.218, 11.862], [3.928, 3.719, 7.372], [5.436, 10.142, 5.641], [4.317, 1.161, 7.59], [8.194, 6.815, 6.509], [3.628, 3.622, 5.783], [8.135, 2.38, 7.1], [2.426, 6.44, 12.121], [0.884, 2.815, 6.367], [3.536, 6.479, 7.645], [10.136, 1.566, 9.072], [1.424, 10.497, 6.447], [8.848, 4.271, 8.613], [2.868, 0.084, 5.71], [5.616, 8.594, 6.204], [9.46, 3.378, 10.972], [0.703, 9.109, 6.128], [6.591, 7.199, 11.875], [2.816, 3.574, 11.94], [4.825, 10.164, 9.942], [10.112, 3.799, 6.279], [4.089, 2.659, 9.844], [3.654, 6.547, 9.222], [1.507, 2.741, 7.884], [5.229, 6.56, 9.694], [8.644, 8.857, 12.084], [4.578, 10.131, 11.559], [2.775, 7.767, 9.883], [2.2, 4.963, 17.641], [-0.898, 1.783, 14.353], [8.956, -0.677, 22.008], [7.208, 8.707, 21.722], [7.817, 3.007, 16.147], [5.456, 8.385, 23.533], [7.207, 5.984, 21.529], [7.203, 0.734, 21.522], [8.398, 6.396, 18.071], [-0.395, 7.138, 14.814], [-0.928, -0.686, 15.235], [3.705, 7.238, 23.11], [-0.573, 5.355, 19.167], [7.335, 0.166, 17.766], [0.204, 7.239, 23.114], [0.204, 3.461, 21.724], [6.013, 2.682, 18.287], [3.705, 8.708, 21.719], [7.204, 1.985, 23.108], [0.741, 4.336, 14.323], [7.206, 3.459, 21.722], [1.638, 1.935, 18.519], [7.311, 9.223, 19.133], [1.956, 0.692, 23.478], [1.96, 5.944, 23.486], [0.846, -0.511, 17.589], [5.455, 4.572, 22.013], [-0.908, 2.394, 19.092], [0.263, 0.53, 19.309], [8.702, 5.629, 16.168], [3.703, 3.46, 21.723], [5.452, 5.944, 23.481], [5.454, 0.693, 23.476], [1.96, 4.515, 19.991], [9.086, -0.441, 19.816], [3.701, 5.985, 21.526], [3.677, -0.296, 17.623], [3.703, 0.734, 21.522], [8.952, 0.691, 23.481], [0.204, 8.709, 21.721], [1.955, -0.677, 22.007], [0.202, 5.987, 21.532], [7.136, 7.858, 17.638], [8.012, 2.005, 17.802], [7.206, 7.237, 23.112], [0.636, 3.782, 18.681], [1.954, 8.385, 23.534], [0.202, 0.736, 21.524], [3.704, 1.985, 23.108], [8.957, 8.384, 23.537], [8.952, 5.942, 23.49], [0.16, 7.183, 19.796], [8.954, 4.575, 22.016], [-1.078, 3.742, 15.08], [0.203, 1.987, 23.11], [5.457, -0.678, 22.006], [1.954, 4.575, 22.015], [2.366, 0.943, 16.96], [2.141, 7.326, 19.599], [1.843, -0.597, 19.938], [5.456, -0.959, 19.853], [0.548, 8.48, 16.206], [3.397, 5.743, 19.109], [3.609, 8.982, 19.184], [5.454, 3.133, 23.536], [4.499, 7.309, 18.584], [7.33, 4.722, 18.579], [8.651, 7.587, 19.721], [5.131, 4.583, 19.79], [8.954, 3.132, 23.538], [2.067, 4.234, 15.776], [1.953, 3.133, 23.538], [5.038, 3.007, 16.462], [3.052, 7.472, 15.441], [5.888, 4.199, 18.499], [8.698, 6.469, 14.812], [2.352, 7.677, 16.835], [5.033, 4.809, 17.389], [-0.398, 0.762, 15.381], [-0.818, 1.244, 16.777], [4.474, 7.895, 15.42], [8.671, 5.275, 13.829], [1.109, 6.3, 13.805], [1.993, 8.221, 14.568], [0.223, 3.715, 16.675], [2.893, 5.95, 15.05], [5.459, 7.253, 16.903], [7.583, 7.45, 14.78], [7.618, 9.196, 15.572], [-0.289, 7.454, 17.685], [3.183, 2.581, 16.054], [1.148, 0.662, 15.282]]}, "run_times": ["melt and quench of 2 cells with the learned potential PET-MAD, 64 runs (164 atoms): 2,331 to 5,961 s each on 4 vCPUs (AMD EPYC, Intel Xeon).", "r²SCAN relaxation, 128 runs (164 atoms): 110 to 1,378 s each on 16 vCPUs (AMD EPYC, Intel Xeon).", "HSE06 single point, 4 runs (164 atoms): 411 to 694 s each on 16 vCPUs (AMD EPYC, Intel Xeon)."]}